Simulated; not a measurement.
{"formula": "TlCu2AlTe4", "space_group": "I-42m", "property": "band gap", "method": {"name": "HSE06, without phonons or spin–orbit coupling, but for the values that name the coupling", "program": "dft", "known_error": "In our tests on 80 compounds of Cu or Ag, HSE06 missed the measured gap by 0.35 eV on average, and was usually too narrow."}, "notes": ["The change that spin–orbit coupling makes to the gap is from HSE06 made self-consistent with it.", "Coordinates of k are in the reciprocal axes of the conventional cell.", "The remaining notes are on the crystal's structure and ground state.", "r²SCAN+rVV10 puts Cu's and Ag's filled d levels too high, so such a compound's gap is typically 0.6 to 1.1 eV too narrow, and can close."], "caution": "Some of these results are doubtful; see the notes after them.", "values": {"band_gap_eV": 0.4, "gap_type": "indirect", "valence_top_at": "Γ", "conduction_bottom_at": "zone-boundary point k = (0.5, 0.5, 0)", "least_direct_gap_eV": 0.49, "least_direct_gap_at": "Γ", "band_gap_with_spin_orbit_eV": 0.2, "least_direct_gap_with_spin_orbit_eV": 0.26}, "structure": {"cell": {"a": 6.158, "c": 12.18}, "sites": [["Tl", "2a", 0, 0, 0], ["Cu", "4d", 0, 0.5, 0.25], ["Al", "2b", 0, 0, 0.5], ["Te", "8i", 0.2318, 0.2318, 0.3612]], "relaxed_in": "r²SCAN+rVV10", "starting_structure": "a calculated one from the Alexandria database"}, "ground_state": {"method": "r²SCAN+rVV10", "program": "dft", "energy_above_hull_meV_per_atom": 44, "band_gap_eV": 0.0, "band_gap_with_spin_orbit_eV": 0.0, "magnetic_order": "none"}, "notes_on_the_results": {"notes": ["In so narrow a gap the coupling may have inverted the bands, which this calculation doesn't check."]}, "run_times": {"this_property": ["HSE06 single point with band energies, 2 runs (8 atoms, 75 k-points): 39 s (bands at 4 k-points) and 40 s (bands at 3 k-points) on 16 vCPUs (Intel Xeon).", "HSE06 single point (8 atoms, 75 k-points): 45 s on 16 vCPUs (Intel Xeon).", "HSE06+SOC single point with band energies, 4 runs (8 atoms, 75 k-points): from 2.5 min (bands at 1 k-point) to 5.4 min (bands at 3 k-points) on 32 vCPUs (Intel Xeon), summing to 16 min.", "Together these used 9.1 vCPU-hours."]}}